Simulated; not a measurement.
{"formula": "K3Sb", "space_group": "Fm-3m", "property": "point defect", "of": {"defect": "Na on K's site", "site": ["K", "8c", 0.25, 0.25, 0.25]}, "method": {"name": "r²SCAN+rVV10 supercell at one k-point, searched from several starting structures in PBEsol, corrected for its size, and set against HSE06's band edges", "program": "VASP 6.6.1, with our DFT code for the band edges and the permittivity, and pydefect 0.10.1 for the correction"}, "notes": ["The band edges are HSE06's, by our DFT code, 1.5 eV apart. Aligned by the mean electrostatic potential, HSE06's valence-band top lies 0.19 eV below r²SCAN+rVV10's, and its conduction-band bottom 0.11 eV below r²SCAN+rVV10's, whose gap is 1.39 eV with the supercell's settings. These values leave out spin–orbit coupling, which narrows the ground state's gap by 0.13 eV. Unless it is said below, a deep level stays put while those edges move, so its depth changes by that edge's shift.", "An electron that might trap itself beside it wasn't sought. Only the nearest neighbours are listed, so longer bonds may be left out.", "The remaining notes are on the crystal's structure and ground state.", "The gap in r²SCAN+rVV10 is typically 20 to 30% too narrow, by our tests.", "With spin–orbit coupling a gap in r²SCAN+rVV10 is usually too narrow, so it needn't be nearer the real one than the gap without."], "caution": "Some of these results are doubtful; see the notes after them.", "structure": {"cell": {"a": 8.382}, "sites": [["K", "4a", 0, 0, 0], ["K", "8c", 0.25, 0.25, 0.25], ["Sb", "4b", 0.5, 0.5, 0.5]], "relaxed_in": "r²SCAN+rVV10", "starting_structure": "a measured one from the Crystallography Open Database"}, "values": {"stable_charges": null, "transition_levels": null, "formation_energy_with_fermi_level_at_valence_band_top_eV": null, "formation_energy_with_fermi_level_in_mid_gap_eV": null}, "ground_state": {"method": "r²SCAN+rVV10", "program": "our DFT code", "energy_above_hull_meV_per_atom": 0, "magnetic_order": "none"}, "notes_on_the_results": {"notes": ["Charges from +2 to −2 were calculated, in a supercell of 48 atoms whose images lie 11.9 Å apart. There, at one mean-value k-point, away from Γ, VASP relaxed 18 defect structures with PBEsol, and then, with r²SCAN+rVV10, the best at each charge that the defect held. A relaxation stops, often at its first step in the second functional, once it is predicted to gain under 4 meV more in the first or 8 meV in the second, and that gain is counted. One that runs out of steps may have up to 50 meV left. The size correction (after Kumagai and Oba) uses a static permittivity of 14.3. Of two sites it is on the one that is lowest at a charge of 0, by 0.38 eV in PBEsol. Its other charges were started only there, and on another site its levels may differ.", "The defect's levels aren't settled, since at a charge of +2 and −2 the whole cell rearranged. Started from the same rearrangement, the perfect supercell gains nothing that matters in PBEsol, so the rearrangement is the defect's own, and reaches too far for this cell.", "The study goes on without counting those runs of the defect, so none of the numbers below is settled. That leaves no calculated state at a charge of +2 and −2, though one there may be stable. It may lie far lower, so any formation energy below may be far too high, and any charge beyond those that were calculated is a guess. As the Fermi level rises through the gap, the defect's charge goes from +1 to 0. (+1/0) lies 0.22 eV above the valence-band top and 1.25 eV below the conduction-band bottom: its hole traps itself on and around one Sb (one with 11 K neighbours). That comes from the closed shell's own orbital, counted from the band edge, which avoids the self-interaction that spreads such a carrier. This level moves with that edge, so HSE06's shift is no part of its depth. This study doesn't try the perfect crystal, which may trap a hole as deeply by itself.", "At a charge of 0, it has 9 K at 3.31 to 4.32 Å and 4 Sb at 3.39 to 3.68 Å, where K had 10 K at 3.63 to 4.19 Å and 4 Sb at 3.63 Å (of which 1 K is now 4.66 Å away), and lies 0.3 Å off the site. At a charge of +1 the defect has the trapped hole. 37% of its orbital is on one Sb, with 26% on another Sb and 7% on one K, up to 5.8 Å away. The first Sb's 11 bonds to K, of 3.59 to 4.19 Å, lengthen by between 0.00 and 0.16 Å.", "Formation energy, not settled: 0.14 eV with the Fermi level in mid-gap (−0.07 eV at the valence-band top and 0.14 eV at the conduction-band bottom), under the conditions of growth that favour the defect most, with chemical potentials, counted from the elements at 0 K, of −0.13 eV for Na and 0.00 eV for K, in equilibrium with solid K₂NaSb (structure by analogy). Where the energy is below zero, the defect would form until it had moved the Fermi level.", "At a charge of +1 the defect can capture an electron from the conduction-band bottom, which frees 1.25 eV. Its luminescence isn't settled, since its levels aren't, so these numbers are only for information. The atoms then move, by 3.4 amu^½ Å in mass-weighted distance, and give 0.25 eV to phonons, so the emission peaks at 1.00 eV. Of that relaxation, 0.14 eV is the correction for the cell's size, mostly for the ions' polarisation beyond it. The motion and its forces are only those within the cell. By the forces that set off that motion, the phonons' mean energy is 16 meV, and so the Huang–Rhys factor is 16. That makes the band 0.15 eV wide at half its height in the cold, and 0.27 eV at 300 K. The two states' parabolas cross 0.98 eV up, which is the classical barrier to capture without light. Any error in HSE06's gap passes into these energies.", "At a charge of +2 and −2 at least one starting structure didn't settle, or rearranged the whole cell, and is left out.", "These further numbers aren't settled. A state at a charge of +2 isn't counted, since the whole cell rearranged. If it is counted, then by r²SCAN+rVV10's own states, at +2 and 0, without the trapped one, the uncounted state at a charge of +2 misses being stable by 0.83 eV.", "Another form of this crystal is 1 meV per atom lower, so this one may be unstable to a distortion that this supercell can't hold."], "on_the_method": {"known_error": "This sort of defect wasn't checked systematically, but donors' levels deeper than 0.1 eV were 0.4 eV from measured ones on average, and anion vacancies' 0.6 eV; formation energies were 0.5 eV off for Schottky and Frenkel pairs, nearly all in halides, and a like calculation of neutral oxygen vacancies was 0.8 eV off."}}, "run_times": {"this_property": ["Our DFT code, r²SCAN single point, 2 runs (4 atoms): 6 s (4×4×4 k-mesh) and 6 s (7×7×7 k-mesh) on 4 vCPUs (AMD EPYC).", "Our DFT code, r²SCAN single point with band energies, 2 runs (4 atoms, 4×4×4 k-mesh): 5 s (bands at 2 k-points) and 7 s (bands at 32 k-points) on 4 vCPUs (AMD EPYC).", "Our DFT code, HSE06 single point (4 atoms, 5×5×5 k-mesh): 11 s on 16 vCPUs (AMD EPYC).", "Our DFT code, r²SCAN single point with band energies (4 atoms, 5×5×5 k-mesh, bands at 4 k-points): 5 s on 4 vCPUs (AMD EPYC).", "Our DFT code, r²SCAN DFPT Γ-point phonons, permittivity and Born charges with their ground state (4 atoms, 6×6×6 k-mesh, further k-points of its own for the field's response): 28 s on 4 vCPUs (AMD EPYC).", "pydefect, finite-size charge corrections, 25 runs: 2 to 3 s each on 4 vCPUs, summing to 56 s.", "Its runs, timed or not, include those on the perfect crystal, and any on an element, but not those behind its hull of competing phases."]}}